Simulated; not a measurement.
{"formula": "Y2Ru5ZnB2", "space_group": "P4/mbm", "property": "orbital make-up of the electronic states", "method": {"name": "r²SCAN, with Löwdin's projections of the states", "program": "our DFT code", "known_error": "In our tests on 61 crystals, our DFT code and VASP agreed within 0.05 eV on a centre and 1 point on a share nine times in ten, but another choice of orbitals often changes a share by 10 to 60% of itself, and typically moves a centre by 0.1 eV, or by 0.3 for an early metal's d and 0.7 for a metal's p."}, "notes": ["Our DFT code projects the states on free atoms' orbitals, made orthogonal by Löwdin's method, and our own script averages over energy, so counts and shares are approximate.", "A shell's centre is the mean energy of the middle 80% of its filled states, over all its element's atoms, and its marks are the means around their 10% and 90% points. Its count includes its share of the bonds, so a formally empty shell has one too.", "In our tests against measurement (in arXiv:1505.05245 and arXiv:2007.11150), r²SCAN put the d states of Zn and Cd 1.6 to 3.2 eV too high.", "Energies are from the Fermi level, and states are counted down to −12 eV, or −17 for Y 4d, Zn 3d and B 2p. A shell may have gaps between its marks, so its centre is a mean and needn't be a level. Weight in a distant band can pull a mark far out, and the centre too.", "Densities of states are of both spins, and are converged to about 5%, except beside narrow peaks and in dips. Those at the Fermi level are averaged over about 0.1 eV, so beside a steep edge they take in its tail.", "The rest of the states lies in shells that aren't named, such as most elements' outer s, or in no orbital, as between the atoms. Most metals' empty p shells aren't projected on, so their neighbours' counts and shares take in part of that weight.", "The d shell of Y is wide enough to take in part of the neighbours' states, so its weight in the filled states and at the Fermi level can be too high."], "values": {"filled_shells": {"Y 4d": {"electrons_per_atom": 2.1, "centre_eV": -2.54, "lower_mark_eV": -5.8, "upper_mark_eV": -0.6}, "Ru 4d": {"electrons_per_atom": 7.4, "centre_eV": -2.12, "lower_mark_eV": -4.6, "upper_mark_eV": -0.4}, "Zn 3d": {"electrons_per_atom": 9.9, "centre_eV": -6.79, "lower_mark_eV": -7.0, "upper_mark_eV": -6.5}, "B 2p": {"electrons_per_atom": 2.4, "centre_eV": -3.6, "lower_mark_eV": -5.3, "upper_mark_eV": -1.1}}, "states_at_the_fermi_level_per_eV_per_atom": 0.85, "mean_states_per_eV_per_atom_in_ranges_from_the_fermi_level": {"−1.5 to 0 eV": 1.19, "−0.3 to 0 eV": 1.01, "0 to 0.3 eV": 0.7, "0 to 1.5 eV": 0.41}, "shares_at_the_fermi_level_percent": {"Ru 4d": 79, "Y 4d": 7, "B 2p": 6, "Zn 3d": 1, "the rest": 8}, "states_at_the_fermi_level_per_eV_per_atom_of_its_element": {"Y 4d": 0.28, "Ru 4d": 1.34, "Zn 3d": 0.053, "B 2p": 0.26}}, "structure": {"cell": {"a": 9.498, "c": 3.106}, "sites": [["Y", "4g", 0.1752, 0.6752, 0], ["Ru", "2c", 0, 0.5, 0.5], ["Ru", "8j", 0.0703, 0.218, 0.5], ["Zn", "2a", 0, 0, 0], ["B", "4g", 0.3757, 0.8757, 0]], "relaxed_in": "r²SCAN", "starting_structure": "a calculated one from the Alexandria database"}, "ground_state": {"method": "r²SCAN", "program": "our DFT code", "energy_above_hull_meV_per_atom": 53, "magnetic_order": "none"}, "notes_on_the_results": {"notes": ["Within 1.5 eV of the Fermi level the density of states, per eV and atom and averaged over about 0.1 eV, is highest (1.36) at −1.35 eV. Within 1.5 eV of the Fermi level it is lowest (0.12) at the upper end of that range."]}, "run_times": {"this_property": ["Our DFT code, r²SCAN single point with density of states (20 atoms, 176 k-points, 1,029-point k-mesh for the density of states): 63 s on 16 vCPUs (Intel Xeon)."]}}